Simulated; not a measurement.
{"formula": "LaMg4Pd2", "space_group": "Cmmm", "property": "electric field gradients and quadrupole couplings", "method": {"name": "r²SCAN", "program": "our DFT code", "known_error": "In our tests on 74 crystals, 83 quadrupole couplings of various elements lay typically 10% from the measured ones, and within 25% four times in five, though small ones can be far off."}, "notes": ["The gradients are for atoms at rest. Vzz is the tensor's principal value of largest size. A coupling is the size of eQVzz/h, for the isotope's tabulated quadrupole moment Q (Stone, IAEA, INDC(NDS)-0833, 2021). A site's number counts its element's sites in the structure's order.", "The gradient at Pd is what is left of large parts that cancel. In our repeats of gradients over 0.3 × 10²¹ V/m² that passed our other checks, our DFT code's and VASP's sizes differed by over a quarter at 3 of 36 sites of Pd and 12 of 55 of Pt."], "caution": "Some of these results are doubtful; see the notes after them.", "structure": {"cell": {"a": 4.294, "b": 16.725, "c": 4.26}, "sites": [["La", "2a", 0, 0, 0], ["Mg", "4i", 0, 0.3222, 0], ["Mg", "4j", 0, 0.1778, 0.5], ["Pd", "4j", 0, 0.4192, 0.5]], "relaxed_in": "r²SCAN", "starting_structure": "a calculated one from the Alexandria database"}, "values": {"sites": {"La": {"Vzz_1e21_V_per_m2": 6.52, "asymmetry": 0.13, "Vzz_axis": "along b", "isotope": "139La", "quadrupole_coupling_size_MHz": 32.5, "highest_NQR_line_MHz": 6.95}, "Mg1": {"Vzz_1e21_V_per_m2": -0.8, "asymmetry": 0.93, "isotope": "25Mg", "quadrupole_coupling_size_MHz": 3.85, "highest_NQR_line_MHz": 1.03}, "Mg2": {"Vzz_1e21_V_per_m2": -1.01, "asymmetry": 0.22, "isotope": "25Mg", "quadrupole_coupling_size_MHz": 4.84, "highest_NQR_line_MHz": 1.44}, "Pd": {"Vzz_1e21_V_per_m2": -7.14, "asymmetry": 0.09, "isotope": "105Pd", "quadrupole_coupling_size_MHz": 114, "highest_NQR_line_MHz": 34.1}}}, "ground_state": {"method": "r²SCAN", "program": "our DFT code", "energy_above_hull_meV_per_atom": 72, "magnetic_order": "none"}, "notes_on_the_results": {"notes": ["At Mg1, Mg2 and Pd, a coarser mesh of k-points may change the gradient by up to a quarter, or by 0.04 × 10²¹ V/m² where it is small.", "Where the asymmetry is near 1, Vzz's sign and axis say little.", "The remaining notes are on the crystal's structure and ground state.", "Another structure of this formula, one from Alexandria in space group P4_2/mnm, lies 64 meV per atom below the crystal."]}, "run_times": {"this_property": ["Our DFT code, r²SCAN single point with electric field gradients, 2 runs (7 atoms): 11 s (2,500 k-points) and 14 s (1,200 k-points) on 16 vCPUs."]}}